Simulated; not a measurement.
{"formula": "SrAg2GaF8", "space_group": "P2/m", "property": "effective masses", "method": {"name": "r²SCAN without spin–orbit coupling or phonons, as the bare bands' conductivity masses, averaged over each edge's carriers at 300 K", "program": "The DFT code and BoltzTraP2 26.3.1", "known_error": "We have no test on magnets or on bands as narrow as its electrons' and holes', whose masses depend strongly on the functional, and whose real carriers often hop as small polarons."}, "notes": ["A carrier's mass is the harmonic mean over directions.", "The distance to the next band is the least at one k-point, among the states within 0.1 eV of the edge.", "A density-of-states mass is that of one band with both spins which would hold as many carriers.", "The moments are held in their order, which a real crystal may have lost at 300 K. Another order, even of nearly the same energy, can halve or double a heavy mass.", "Values are capped at 50 mₑ. A heavier mass is only rough, and the interpolation's noise can make it far too light.", "Coordinates of k are in the reciprocal axes of the conventional cell.", "The remaining notes are on the crystal's structure and ground state.", "r²SCAN can choose the wrong magnetic order, or give one to a crystal that really has none."], "caution": "Some of these results are doubtful; see the notes after them.", "values": {"electron_mass_mₑ": 4.5, "electron_masses_by_direction_mₑ": {"along b": 1.8, "at 17° from c": 14, "at 17° from the normal to the bc plane": 31}, "electron_density_of_states_mass_mₑ": 4.2, "effective_density_of_conduction_states_at_300_K_per_cm3": 2.1e+20, "conduction_bottom_at": "zone-boundary point k = (0, 0.5, 0.5)", "distance_to_the_next_conduction_band_of_its_spin_eV": 3.69, "distance_to_the_conduction_bottom_of_the_other_spin_eV": 2.94, "hole_mass_mₑ": 6.3, "hole_masses_by_direction_mₑ": {"along b": 3.8, "at 2° from the normal to the ab plane": 4.9, "at 2° from a": "over 50"}, "hole_density_of_states_mass_mₑ": 5.7, "effective_density_of_valence_states_at_300_K_per_cm3": 3.5e+20, "valence_top_at": "near k = (0.24, 0.5, −0.06)", "distance_to_the_next_valence_band_of_its_spin_eV": 0.25, "distance_to_the_valence_top_of_the_other_spin_eV": 0.27}, "structure": {"cell": {"a": 4.555, "b": 7.035, "c": 5.331, "beta": 96.16}, "sites": [["Ag", "2i", 0, 0.2618, 0], ["Sr", "1g", 0.5, 0, 0.5], ["Ga", "1h", 0.5, 0.5, 0.5], ["F", "2m", 0.0267, 0, 0.2409], ["F", "2n", 0.1365, 0.5, 0.2808], ["F", "4o", 0.3874, 0.2999, 0.7084]], "relaxed_in": "r²SCAN", "starting_structure": "a calculated one from the Alexandria database"}, "ground_state": {"method": "r²SCAN", "program": "dft", "energy_above_hull_meV_per_atom": 64, "magnetic_order": "ferromagnetic", "kind_of_order_is_decided_in_this_method": false}, "notes_on_the_results": {"notes": ["Holes, whose edge lies at a point near k = (0.24, 0.5, −0.06): 3.84 mₑ along b, 4.92 at 2° from the normal to the ab plane and 62 at 2° from a, with a harmonic mean of 6.26. Their density-of-states mass, that of one band with both spins which would hold as many carriers as all their valleys do, is 5.74 mₑ. At the edge's own wavevector, the next band of its spin lies 0.51 eV lower. Among the states within 0.1 eV of the edge, that vertical distance falls to about 0.25 eV. The other spin's edge lies about 0.27 eV lower.", "HSE06 puts the valence top at zone-boundary point k = (0, 0.5, 0), so the holes' masses may differ from these.", "The gap of these bands, 0.34 eV, is well under HSE06's, 0.81, so their edges may be other states than the real ones, or have other shapes.", "The remaining notes are on the crystal's structure and ground state.", "The magnetic order is undecided, since the lowest states are too close to rank with confidence.", "The gap depends on the order: in r²SCAN and on the same k-points, another state, with opposed spins and no net moment, has a gap that is 0.22 eV wider.", "Without a U, the gap in r²SCAN of a compound with moments on an open d shell can be several times too narrow."]}, "run_times": {"this_property": ["r²SCAN single point with band energies, 6 runs (12 atoms, 256 k-points, spin-polarised): from 14 s (bands at 1 k-point) to 38 s (bands at 320 k-points) on 16 vCPUs (AMD EPYC), summing to 2.4 min.", "BoltzTraP2, band interpolation and Boltzmann transport (12 atoms, 5 bands, 604 irreducible k-points): 7 s on 4 vCPUs (Intel Xeon).", "Together these used 39 vCPU-minutes."]}}